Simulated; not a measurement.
{"formula": "ZrTiPt2Sn2", "space_group": "Pm", "property": "orbital make-up of the electronic states", "method": {"name": "r²SCAN, with Löwdin's projections of the states", "program": "our DFT code", "known_error": "In our tests on 61 crystals, our DFT code and VASP agreed within 0.05 eV on a centre and 1 point on a share nine times in ten, but another choice of orbitals often changes a share by 10 to 60% of itself, and typically moves a centre by 0.1 eV, or by 0.3 for an early metal's d and 0.7 for a metal's p."}, "notes": ["Our DFT code projects the states on free atoms' orbitals, made orthogonal by Löwdin's method, and our own script averages over energy, so counts and shares are approximate.", "A shell's centre is the mean energy of the middle 80% of its filled states, over all its element's atoms, and its marks are the means around their 10% and 90% points. Its count includes its share of the bonds, so a formally empty shell has one too.", "Energies are from the valence-band top, and states are counted down to −12 eV, or −17 for Zr 4d, Ti 3d, Sn 5s and Sn 5p. A shell may have gaps between its marks, so its centre is a mean and needn't be a level. Weight in a distant band can pull a mark far out, and the centre too.", "The shares of the highest filled and the lowest empty state are means over any states that are degenerate with them. Those within 0.3 eV can differ, since a flatter band nearby can outweigh that state.", "The rest of the states lies in shells that aren't named, such as most elements' outer s, or in no orbital, as between the atoms. Most metals' empty p shells aren't projected on, so their neighbours' counts and shares take in part of that weight.", "These states are calculated without spin–orbit coupling, which would split Pt 5d and Sn 5p.", "The remaining notes are on the crystal's structure and ground state.", "In an intermetallic compound, boride, carbide or silicide of a transition metal, the gap in r²SCAN can be too wide as well as too narrow.", "With spin–orbit coupling a gap in r²SCAN is usually too narrow, so it needn't be nearer the real one than the gap without."], "caution": "The crystal's structure or ground state is in some doubt; see the notes after the results.", "values": {"filled_shells": {"Zr 4d": {"electrons_per_atom": 3.0, "centre_eV": -2.28, "lower_mark_eV": -5.8, "upper_mark_eV": -0.4}, "Ti 3d": {"electrons_per_atom": 2.8, "centre_eV": -1.61, "lower_mark_eV": -4.7, "upper_mark_eV": -0.3}, "Pt 5d": {"electrons_per_atom": 8.9, "centre_eV": -3.91, "lower_mark_eV": -5.0, "upper_mark_eV": -2.6}, "Sn 5s": {"electrons_per_atom": 1.4, "centre_eV": -7.64, "lower_mark_eV": -9.1, "upper_mark_eV": -2.7}, "Sn 5p": {"electrons_per_atom": 3.1, "centre_eV": -2.76, "lower_mark_eV": -5.3, "upper_mark_eV": -0.6}}, "shares_within_0.3_eV_of_the_valence_band_top_percent": {"Ti 3d": 47, "Zr 4d": 30, "Sn 5p": 13, "Pt 5d": 3, "the rest": 6}, "shares_within_0.3_eV_of_the_conduction_band_bottom_percent": {"Ti 3d": 59, "Pt 5d": 14, "Zr 4d": 13, "Sn 5p": 11, "the rest": 2}, "shares_of_the_highest_filled_state_percent": {"Ti 3d": 53, "Zr 4d": 35, "Sn 5p": 4, "Pt 5d": 1, "the rest": 7}, "shares_of_the_lowest_empty_state_percent": {"Ti 3d": 38, "Pt 5d": 24, "Sn 5p": 18, "Zr 4d": 18, "the rest": 1}}, "structure": {"cell": {"a": 8.89, "b": 4.446, "c": 13.334, "beta": 109.46}, "sites": [["Zr", "1a", 0, 0, 0], ["Zr", "1a", 0.2504, 0, 0.4985], ["Zr", "1a", 0.5012, 0, 0], ["Zr", "1b", 0.1243, 0.5, 0.7481], ["Ti", "1a", 0.7479, 0, 0.4967], ["Ti", "1b", 0.3761, 0.5, 0.2499], ["Ti", "1b", 0.6243, 0.5, 0.7466], ["Ti", "1b", 0.8748, 0.5, 0.2501], ["Pt", "1a", 0.1865, 0, 0.8741], ["Pt", "1a", 0.4402, 0, 0.3715], ["Pt", "1a", 0.6869, 0, 0.8699], ["Pt", "1a", 0.9328, 0, 0.3727], ["Pt", "1b", 0.0639, 0.5, 0.1298], ["Pt", "1b", 0.3182, 0.5, 0.6244], ["Pt", "1b", 0.5666, 0.5, 0.1292], ["Pt", "1b", 0.8064, 0.5, 0.6199], ["Sn", "1a", 0.1257, 0, 0.2513], ["Sn", "1a", 0.3787, 0, 0.7488], ["Sn", "1a", 0.6263, 0, 0.2508], ["Sn", "1a", 0.8686, 0, 0.7438], ["Sn", "1b", 0.2522, 0.5, 0.0038], ["Sn", "1b", 0.5019, 0.5, 0.4954], ["Sn", "1b", 0.7503, 0.5, 0.9988], ["Sn", "1b", 0.9948, 0.5, 0.4965]], "relaxed_in": "r²SCAN", "starting_structure": "a calculated one from the Open Quantum Materials Database"}, "ground_state": {"method": "r²SCAN", "program": "our DFT code", "energy_above_hull_meV_per_atom": 12, "magnetic_order": "none"}, "notes_on_the_results": {"notes": ["The remaining notes are on the crystal's structure and ground state.", "The ground state's band edges weren't searched for again with spin–orbit coupling, so its gap with that may be too wide."]}, "run_times": {"this_property": ["Our DFT code, r²SCAN single point with density of states (24 atoms, 54 k-points, 455-point k-mesh for the density of states): 3.6 min on 16 vCPUs (AMD EPYC)."]}}